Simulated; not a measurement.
{"material": "HfN on AlGaAs₂(110)", "family": "semiconductors under one contact", "design": {"semiconductor": "AlGaAs2", "face": "(110)", "contact": "HfN"}, "name": "HfN on AlGaAs₂(110)", "semiconductor": "AlGaAs2", "semiconductor_face": "(110)", "contact": "HfN", "contact_structure": "rock salt", "contact_space_group": "Fm-3m", "spin": "none, so any magnetic order is left out", "terminating_element": null, "segregated_element": null, "method": "Periodic cells of alternating semiconductor and contact, each with two interfaces and its own orientation of the contact, which takes the strain. The learned potential PET-MAD chose each cell's endings and arrangement. Our DFT code then relaxed all but the semiconductor's middle in r²SCAN (PAW, 480 eV). A barrier joins r²SCAN's Fermi level to the bulk's HSE06 band edges through the electrostatic potential in that middle, with spin–orbit coupling in the valence edge. It and the interface energy are means of the cell's two interfaces. The interface energy is against the bulk semiconductor and the strained contact, whose strain energy is the learned potential's, at the chemical potentials given, and against the pure element for any added atoms. A relaxation has settled once its forces are under 0.12 eV/Å and the next step promises under 0.03 eV, or once they are under 0.35 eV/Å and two steps have gained under 0.03 eV.", "check_against_measurements": {"summary": "The calculated electron barriers were compared with 84 published values, for cleanly laid metals and a few silicides on 16 semiconductors, and their difference between two semiconductors under one contact was 0.42 eV off (root mean square), or 0.38 eV without two partly finished cases. Diamond, SiC, GaN and ZnO were then set aside, as their barriers had been 0.6 to 1.2 eV off in separate checks of changing the contact, and on the other eleven it was 0.30 eV off, against 0.58 eV for predicting none, with barriers that were 0.16 eV too low on average, and nearly 0.4 eV on ZnS, ZnTe and CdTe. The difference between two contacts on one III–V crystal was worse than predicting none, and so was that between two nitrides or other such compounds on Si or Ge. On Ge, counting a later comparison, six of the seven contacts that were calculated under 0.35 eV measure 0.49 to 0.60. The ordered alloys, InAs, GaSb, AlSb, AlP, BP, BAs, BeTe, CdSe, the polar faces of CdS, compound contacts on any of these but Si and Ge, hole barriers, interface energies and the effect of changing the face are unchecked.", "properties": {"electron barrier": {"bar": "missed, with an error in a change of 0.42 eV, against a bar of 0.40 and 1.50 for predicting no change, once two partly finished cases are counted", "least_change_taken_as_resolved": "0.45 eV"}}, "failed": {"a barrier's change between two contacts on one III–V crystal": "an error in a change of 0.22 eV, against a bar of 0.40 and 0.17 for predicting no change", "a barrier's change between two nitrides or other such compounds on Si or Ge": "an error in a change of 0.36 eV, against a bar of 0.40 and 0.26 for predicting no change"}}, "notes": ["arsenic's chemical potential is against its layers as r²SCAN relaxed them, which lie much further apart than in grey arsenic", "every interface is clean and at 0 K; the search lets the outer 3 to 4 Å of each crystal mix, which for a reactive metal can take up most or all of the contact, as that may be only 11 Å thick", "the search is short and can miss the lowest arrangement, and the barriers have no image lowering or band bending", "the k-mesh is shifted to leave out the zone's centre, so states at a band's very edge aren't sampled; a negative barrier means that the Fermi level lies in the band, and its size is rough", "VASP supplied the band edges' small steps from the k-mesh to the true extrema, and the spin–orbit shift", "AlGaAs₂ is an ordered crystal, which stands for the alloy with equal parts", "a parent compound's calculated gap is 0.2 to 0.4 eV too narrow, so this crystal's is probably narrower than the real alloy's"], "electron_barrier_eV": 0.88, "hole_barrier_eV": 0.86, "hse06_band_gap_eV": 1.74, "interface_energy_J_per_m2": 1.28, "values_are": "means over the cells", "cells_without_a_result": 0, "barrier_standard_error_eV": 0.17, "barrier_standard_error_is": "from these cells' scatter", "chemical_potentials_against_the_elements_eV": {"Al": -0.71, "Ga": -0.71, "As": -0.36, "Hf": -1.88, "N": -1.88}, "cells": [{"contact_face": "(100)", "contact_strains_percent": [2.4, -3.5], "area_angstrom2": 91.0, "formula": "Al28As61Ga31Hf54N54", "electron_barrier_eV": 1.26, "hole_barrier_eV": 0.48, "interface_energy_J_per_m2": 1.16, "rough_electron_barriers_at_the_semiconductors_upper_and_lower_faces_from_the_field_in_its_middle_eV": [1.17, 1.35], "k_mesh": [4, 4, 1], "largest_force_eV_per_angstrom": 0.119, "relaxation_settled": true, "thickest_mixed_layer_angstrom": 0.0, "contact_atoms": 108, "contact_atoms_over_3.6_angstrom_from_the_semiconductors": 74, "structure_from_the_learned_potential": {"lattice_angstrom": [[8.029, 5.667, 0.0], [-8.029, 5.667, 0.0], [-6.254, -0.319, 44.98]], "species": ["N", "N", "N", "N", "N", "N", "N", "N", "Hf", "Hf", "Hf", "Hf", "Hf", "Hf", "N", "Hf", "Hf", "Hf", "N", "N", "N", "N", "N", "N", "N", "N", "N", "Hf", "Hf", "Hf", "Hf", "Hf", "Hf", "Hf", "Hf", "Hf", "As", "Ga", "As", "Ga", "As", "As", "Ga", "Ga", "Al", "Al", "Al", "Al", "As", "As", "As", "As", "As", "As", "As", "As", "Ga", "Ga", "Ga", "Ga", "Al", "Al", "Al", "Al", "As", "As", "As", "As", "Ga", "As", "Ga", "As", "Ga", "As", "Ga", "As", "Al", "Al", "Al", "Al", "As", "As", "As", "As", "Ga", "As", "Ga", "As", "Ga", "As", "Ga", "As", "Al", "Al", "Al", "Al", "As", "As", "As", "As", "Ga", "As", "Ga", "As", "Ga", "As", "Ga", "As", "Al", "Al", "Al", "Al", "As", "As", "As", "As", "Ga", "As", "Ga", "As", "Ga", "As", "Ga", "As", "As", "As", "As", "As", "Al", "Al", "Al", "Al", "Ga", "Ga", "Ga", "Ga", "As", "As", "As", "As", "As", "As", "Al", "As", "As", "Al", "Al", "Al", "Ga", "Ga", "As", "As", "As", "Ga", "As", "As", "Hf", "Hf", "Hf", "Hf", "Hf", "Hf", "Hf", "Hf", "Hf", "N", "N", "N", "N", "N", "N", "N", "N", "N", "Hf", "Hf", "Hf", "Hf", "Hf", "Hf", "Hf", "N", "N", "Hf", "Hf", "N", "N", "N", "N", "N", "N", "N", "N", "N", "N", "N", "N", "N", "N", "N", "N", "Hf", "Hf", "Hf", "Hf", "Hf", "Hf", "Hf", "Hf", "Hf", "N", "N", "N", "N", "N", "N", "N", "N", "N", "Hf", "Hf", "Hf", "Hf", "Hf", "Hf", "Hf", "Hf", "Hf"], "cartesian_positions_angstrom": [[-0.105, 4.538, -19.057], [-1.892, 2.007, -19.045], [-0.999, 8.939, -18.971], [4.351, 5.154, -19.049], [1.68, 7.051, -19.021], [-2.781, 6.417, -19.002], [-7.25, 5.785, -19.003], [2.567, 2.636, -19.02], [-5.014, 6.106, -19.129], [0.333, 2.315, -19.129], [3.905, 7.365, -19.124], [2.122, 4.845, -19.121], [-2.334, 4.226, -19.116], [-0.559, 6.751, -19.11], [-4.564, 3.905, -18.994], [6.592, 5.46, -19.107], [-3.219, 8.608, -19.101], [1.216, 9.256, -19.082], [-5.026, 6.11, -16.988], [-0.532, 6.764, -16.957], [6.546, 5.47, -16.944], [3.91, 7.376, -16.931], [0.306, 2.34, -16.911], [2.136, 4.82, -16.913], [-2.297, 4.196, -16.9], [-3.254, 8.626, -16.885], [1.251, 9.242, -16.88], [-0.097, 4.515, -16.818], [4.36, 5.142, -16.8], [-4.554, 3.913, -16.765], [2.555, 2.619, -16.745], [-1.899, 2.013, -16.739], [1.687, 7.035, -16.654], [-7.23, 5.797, -16.645], [-2.773, 6.402, -16.595], [-0.994, 8.933, -16.57], [-5.96, 7.122, -14.218], [0.04, 5.587, -14.164], [-1.792, 7.326, -14.184], [-4.013, 5.55, -14.156], [6.078, 7.133, -14.057], [2.086, 7.181, -14.027], [4.056, 5.632, -14.005], [-0.096, 11.118, -14.053], [1.945, 2.793, -12.128], [-1.982, 2.85, -12.058], [2.034, 8.546, -12.033], [-2.035, 8.501, -12.058], [0.008, 4.275, -12.058], [-3.97, 4.289, -12.045], [3.974, 4.202, -12.026], [-0.001, 9.9, -11.966], [-6.024, 7.094, -10.07], [6.015, 7.088, -10.048], [2.029, 7.094, -10.044], [-1.993, 7.083, -10.052], [0.022, 5.663, -10.045], [4.014, 5.642, -10.034], [-4.009, 5.682, -10.032], [-0.002, 11.35, -9.999], [2.006, 2.826, -8.045], [-2.011, 2.828, -8.039], [2.013, 8.494, -8.033], [-2.004, 8.492, -8.039], [0.0, 4.24, -8.03], [-4.016, 4.246, -8.03], [4.016, 4.232, -8.019], [0.003, 9.902, -8.015], [-4.015, 5.667, -6.022], [2.007, 7.089, -6.022], [8.029, 5.667, -6.022], [-2.007, 7.089, -6.022], [0.0, 5.667, -6.022], [-2.007, 1.422, -6.022], [4.015, 5.667, -6.022], [2.007, 1.422, -6.022], [2.007, 8.5, -4.015], [-2.007, 8.5, -4.015], [-2.007, 2.833, -4.015], [2.007, 2.833, -4.015], [-4.015, 4.245, -4.015], [0.0, 9.911, -4.015], [0.0, 4.245, -4.015], [4.015, 4.245, -4.015], [-4.015, 5.667, -2.007], [2.007, 7.089, -2.007], [8.029, 5.667, -2.007], [-2.007, 7.089, -2.007], [0.0, 5.667, -2.007], [-2.007, 1.422, -2.007], [4.015, 5.667, -2.007], [2.007, 1.422, -2.007], [2.007, 8.5, 0.0], [-2.007, 8.5, 0.0], [-2.007, 2.833, 0.0], [2.007, 2.833, 0.0], [-4.015, 4.245, 0.0], [0.0, 9.911, 0.0], [0.0, 4.245, 0.0], [4.015, 4.245, 0.0], [-4.015, 5.667, 2.007], [2.007, 7.089, 2.007], [8.029, 5.667, 2.007], [-2.007, 7.089, 2.007], [0.0, 5.667, 2.007], [-2.007, 1.422, 2.007], [4.015, 5.667, 2.007], [2.007, 1.422, 2.007], [2.007, 8.5, 4.015], [-2.007, 8.5, 4.015], [-2.007, 2.833, 4.015], [2.007, 2.833, 4.015], [-4.015, 4.245, 4.015], [0.0, 9.911, 4.015], [0.0, 4.245, 4.015], [4.015, 4.245, 4.015], [-4.015, 5.667, 6.022], [2.007, 7.089, 6.022], [8.029, 5.667, 6.022], [-2.007, 7.089, 6.022], [0.0, 5.667, 6.022], [-2.007, 1.422, 6.022], [4.015, 5.667, 6.022], [2.007, 1.422, 6.022], [4.006, 4.235, 8.012], [0.007, 4.232, 8.016], [-4.019, 4.23, 8.027], [-0.009, 9.919, 8.06], [-2.004, 2.836, 8.028], [-2.011, 8.498, 8.03], [1.994, 8.498, 8.034], [2.008, 2.811, 8.044], [4.006, 5.704, 9.973], [-0.014, 5.643, 10.023], [-3.996, 5.625, 10.05], [-0.008, 11.372, 10.064], [-2.006, 7.075, 10.026], [1.981, 7.101, 10.049], [6.009, 7.105, 10.053], [-6.002, 7.058, 10.062], [4.027, 4.259, 11.917], [-0.035, 4.187, 11.995], [2.012, 2.869, 12.011], [-0.008, 9.877, 12.059], [-4.011, 4.272, 12.104], [-2.052, 8.472, 12.04], [2.057, 8.486, 12.086], [-2.055, 2.787, 12.102], [0.031, 5.573, 13.99], [3.802, 5.317, 14.071], [-1.932, 7.102, 14.019], [2.04, 7.092, 14.049], [-5.598, 7.632, 14.2], [-4.038, 5.647, 14.185], [6.021, 7.032, 14.214], [-0.314, 10.914, 14.273], [-6.758, 6.427, 16.325], [3.036, 3.3, 16.518], [4.803, 5.803, 16.619], [-2.352, 7.016, 16.659], [2.098, 7.667, 16.716], [-0.575, 9.56, 16.7], [-1.453, 2.617, 16.74], [0.324, 5.142, 16.78], [-4.132, 4.504, 16.786], [1.67, 9.88, 16.824], [4.313, 8.004, 16.855], [0.762, 2.938, 16.851], [-2.781, 9.235, 16.854], [-1.895, 4.81, 16.874], [-0.122, 7.361, 16.893], [2.519, 5.476, 16.911], [-4.578, 6.767, 16.925], [7.057, 6.094, 16.929], [0.796, 2.925, 19.062], [-2.809, 9.253, 19.057], [1.658, 9.899, 19.065], [-4.601, 6.749, 19.072], [2.566, 5.457, 19.083], [4.334, 7.978, 19.09], [-1.908, 4.837, 19.092], [4.791, 5.782, 18.96], [-0.563, 9.565, 18.968], [7.038, 6.094, 19.086], [-0.122, 7.361, 19.093], [-1.453, 2.624, 18.981], [-2.353, 7.045, 18.994], [3.004, 3.269, 18.975], [2.107, 7.676, 19.007], [0.326, 5.143, 19.02], [-4.142, 4.537, 19.015], [-6.803, 6.413, 19.013], [-0.118, 7.357, 21.366], [1.666, 9.878, 21.348], [-4.579, 6.73, 21.362], [2.559, 5.469, 21.367], [4.344, 7.987, 21.366], [-1.902, 4.84, 21.367], [-2.794, 9.247, 21.359], [7.022, 6.098, 21.364], [0.778, 2.949, 21.358], [4.788, 5.783, 21.329], [-1.456, 2.634, 21.328], [0.327, 5.151, 21.332], [-0.565, 9.563, 21.327], [-6.809, 6.416, 21.359], [3.007, 3.269, 21.353], [2.112, 7.674, 21.331], [-4.135, 4.525, 21.327], [-2.349, 7.049, 21.334], [2.113, 7.673, 23.578], [-4.132, 4.528, 23.58], [-2.348, 7.043, 23.578], [4.79, 5.786, 23.569], [-1.454, 2.636, 23.586], [0.329, 5.155, 23.585], [-0.563, 9.563, 23.578], [-6.808, 6.416, 23.594], [3.006, 3.266, 23.6], [7.019, 6.103, 23.606], [0.775, 2.953, 23.611], [2.557, 5.468, 23.612], [1.666, 9.881, 23.611], [-4.579, 6.736, 23.614], [-2.794, 9.251, 23.62], [4.344, 7.988, 23.614], [-1.903, 4.838, 23.615], [-0.118, 7.361, 23.61]]}, "structure_relaxed_in_r2scan": {"lattice_angstrom": [[8.029, 5.667, 0.0], [-8.029, 5.667, 0.0], [-6.253, -0.316, 45.018]], "species": ["N", "N", "N", "N", "N", "N", "N", "N", "Hf", "Hf", "Hf", "Hf", "Hf", "Hf", "N", "Hf", "Hf", "Hf", "N", "N", "N", "N", "N", "N", "N", "N", "N", "Hf", "Hf", "Hf", "Hf", "Hf", "Hf", "Hf", "Hf", "Hf", "As", "Ga", "As", "Ga", "As", "As", "Ga", "Ga", "Al", "Al", "Al", "Al", "As", "As", "As", "As", "As", "As", "As", "As", "Ga", "Ga", "Ga", "Ga", "Al", "Al", "Al", "Al", "As", "As", "As", "As", "Ga", "As", "Ga", "As", "Ga", "As", "Ga", "As", "Al", "Al", "Al", "Al", "As", "As", "As", "As", "Ga", "As", "Ga", "As", "Ga", "As", "Ga", "As", "Al", "Al", "Al", "Al", "As", "As", "As", "As", "Ga", "As", "Ga", "As", "Ga", "As", "Ga", "As", "Al", "Al", "Al", "Al", "As", "As", "As", "As", "Ga", "As", "Ga", "As", "Ga", "As", "Ga", "As", "As", "As", "As", "As", "Al", "Al", "Al", "Al", "Ga", "Ga", "Ga", "Ga", "As", "As", "As", "As", "As", "As", "Al", "As", "As", "Al", "Al", "Al", "Ga", "Ga", "As", "As", "As", "Ga", "As", "As", "Hf", "Hf", "Hf", "Hf", "Hf", "Hf", "Hf", "Hf", "Hf", "N", "N", "N", "N", "N", "N", "N", "N", "N", "Hf", "Hf", "Hf", "Hf", "Hf", "Hf", "Hf", "N", "N", "Hf", "Hf", "N", "N", "N", "N", "N", "N", "N", "N", "N", "N", "N", "N", "N", "N", "N", "N", "Hf", "Hf", "Hf", "Hf", "Hf", "Hf", "Hf", "Hf", "Hf", "N", "N", "N", "N", "N", "N", "N", "N", "N", "Hf", "Hf", "Hf", "Hf", "Hf", "Hf", "Hf", "Hf", "Hf"], "cartesian_positions_angstrom": [[-0.104, 4.53, -19.048], [-1.893, 2.001, -19.048], [-1.0, 8.938, -19.025], [4.352, 5.142, -19.056], [1.68, 7.042, -19.042], [-2.779, 6.413, -19.034], [-7.247, 5.771, -19.025], [2.566, 2.63, -19.037], [-5.008, 6.096, -19.106], [0.332, 2.318, -19.126], [3.904, 7.356, -19.121], [2.124, 4.834, -19.124], [-2.335, 4.205, -19.115], [-0.556, 6.735, -19.094], [-4.566, 3.903, -18.998], [6.589, 5.459, -19.102], [-3.218, 8.613, -19.103], [1.226, 9.239, -19.077], [-5.023, 6.106, -16.988], [-0.528, 6.771, -16.962], [6.546, 5.452, -16.937], [3.91, 7.366, -16.916], [0.298, 2.329, -16.897], [2.13, 4.814, -16.914], [-2.294, 4.188, -16.879], [-3.255, 8.608, -16.896], [1.246, 9.23, -16.86], [-0.096, 4.513, -16.802], [4.341, 5.128, -16.81], [-4.536, 3.913, -16.745], [2.551, 2.601, -16.694], [-1.896, 1.997, -16.71], [1.692, 7.028, -16.599], [-7.251, 5.78, -16.635], [-2.784, 6.397, -16.58], [-0.997, 8.925, -16.508], [-5.99, 7.102, -14.209], [0.061, 5.605, -14.174], [-1.831, 7.298, -14.176], [-4.023, 5.567, -14.14], [6.057, 7.141, -14.055], [2.103, 7.176, -14.009], [4.056, 5.554, -14.075], [-0.15, 11.088, -14.052], [1.969, 2.807, -12.118], [-1.968, 2.866, -12.059], [2.039, 8.552, -12.015], [-2.026, 8.507, -12.038], [0.024, 4.293, -12.07], [-3.969, 4.292, -12.043], [3.989, 4.218, -12.025], [-0.002, 9.9, -11.949], [-6.024, 7.098, -10.068], [6.016, 7.1, -10.052], [2.029, 7.1, -10.034], [-1.992, 7.082, -10.044], [0.026, 5.673, -10.045], [4.016, 5.657, -10.034], [-4.009, 5.69, -10.027], [-0.005, 11.363, -9.993], [2.009, 2.835, -8.042], [-2.006, 2.837, -8.036], [2.015, 8.506, -8.026], [-2.003, 8.5, -8.035], [0.005, 4.252, -8.033], [-4.011, 4.255, -8.028], [4.02, 4.245, -8.022], [0.003, 9.914, -8.014], [-4.015, 5.667, -6.022], [2.007, 7.089, -6.022], [8.029, 5.667, -6.022], [-2.007, 7.089, -6.022], [0.0, 5.667, -6.022], [-2.007, 1.422, -6.022], [4.015, 5.667, -6.022], [2.007, 1.422, -6.022], [2.007, 8.5, -4.015], [-2.007, 8.5, -4.015], [-2.007, 2.833, -4.015], [2.007, 2.833, -4.015], [-4.015, 4.245, -4.015], [0.0, 9.911, -4.015], [0.0, 4.245, -4.015], [4.015, 4.245, -4.015], [-4.015, 5.667, -2.007], [2.007, 7.089, -2.007], [8.029, 5.667, -2.007], [-2.007, 7.089, -2.007], [0.0, 5.667, -2.007], [-2.007, 1.422, -2.007], [4.015, 5.667, -2.007], [2.007, 1.422, -2.007], [2.007, 8.5, 0.0], [-2.007, 8.5, 0.0], [-2.007, 2.833, 0.0], [2.007, 2.833, 0.0], [-4.015, 4.245, 0.0], [0.0, 9.911, 0.0], [0.0, 4.245, 0.0], [4.015, 4.245, 0.0], [-4.015, 5.667, 2.007], [2.007, 7.089, 2.007], [8.029, 5.667, 2.007], [-2.007, 7.089, 2.007], [0.0, 5.667, 2.007], [-2.007, 1.422, 2.007], [4.015, 5.667, 2.007], [2.007, 1.422, 2.007], [2.007, 8.5, 4.015], [-2.007, 8.5, 4.015], [-2.007, 2.833, 4.015], [2.007, 2.833, 4.015], [-4.015, 4.245, 4.015], [0.0, 9.911, 4.015], [0.0, 4.245, 4.015], [4.015, 4.245, 4.015], [-4.015, 5.667, 6.022], [2.007, 7.089, 6.022], [8.029, 5.667, 6.022], [-2.007, 7.089, 6.022], [0.0, 5.667, 6.022], [-2.007, 1.422, 6.022], [4.015, 5.667, 6.022], [2.007, 1.422, 6.022], [4.008, 4.251, 8.012], [0.012, 4.246, 8.015], [-4.016, 4.24, 8.024], [-0.006, 9.924, 8.053], [-1.999, 2.847, 8.023], [-2.01, 8.507, 8.025], [1.998, 8.504, 8.033], [2.011, 2.823, 8.035], [4.007, 5.717, 9.975], [-0.006, 5.657, 10.021], [-3.988, 5.636, 10.042], [-0.004, 11.382, 10.047], [-2.0, 7.079, 10.015], [1.984, 7.118, 10.058], [6.012, 7.113, 10.043], [-5.997, 7.062, 10.044], [4.028, 4.252, 11.902], [-0.011, 4.203, 11.987], [2.017, 2.862, 11.997], [-0.011, 9.908, 12.055], [-3.995, 4.284, 12.097], [-2.031, 8.478, 12.022], [2.057, 8.512, 12.099], [-2.023, 2.81, 12.082], [0.053, 5.486, 14.056], [3.821, 5.365, 14.037], [-1.868, 7.097, 13.995], [2.025, 7.093, 14.048], [-5.608, 7.591, 14.18], [-3.974, 5.667, 14.164], [5.987, 7.028, 14.183], [-0.342, 10.921, 14.265], [-6.778, 6.432, 16.31], [3.039, 3.305, 16.392], [4.793, 5.792, 16.594], [-2.344, 7.004, 16.585], [2.102, 7.658, 16.692], [-0.566, 9.556, 16.683], [-1.461, 2.61, 16.707], [0.317, 5.133, 16.78], [-4.134, 4.502, 16.766], [1.671, 9.887, 16.818], [4.304, 8.0, 16.84], [0.782, 2.912, 16.864], [-2.79, 9.22, 16.855], [-1.9, 4.818, 16.87], [-0.123, 7.357, 16.88], [2.527, 5.456, 16.908], [-4.594, 6.789, 16.935], [7.075, 6.084, 16.921], [0.798, 2.933, 19.061], [-2.804, 9.242, 19.04], [1.658, 9.881, 19.063], [-4.602, 6.742, 19.041], [2.574, 5.46, 19.072], [4.338, 7.984, 19.085], [-1.907, 4.823, 19.085], [4.798, 5.767, 18.979], [-0.571, 9.559, 18.984], [7.045, 6.094, 19.056], [-0.126, 7.356, 19.085], [-1.45, 2.62, 18.975], [-2.357, 7.042, 19.015], [3.009, 3.271, 19.073], [2.106, 7.675, 19.006], [0.331, 5.137, 19.024], [-4.142, 4.54, 19.004], [-6.801, 6.408, 19.076], [-0.119, 7.351, 21.389], [1.665, 9.884, 21.384], [-4.583, 6.729, 21.361], [2.562, 5.459, 21.371], [4.341, 7.982, 21.389], [-1.905, 4.844, 21.402], [-2.801, 9.248, 21.375], [7.025, 6.091, 21.356], [0.782, 2.94, 21.371], [4.789, 5.795, 21.342], [-1.463, 2.636, 21.3], [0.324, 5.149, 21.318], [-0.562, 9.549, 21.313], [-6.808, 6.411, 21.389], [3.006, 3.269, 21.386], [2.111, 7.669, 21.318], [-4.129, 4.514, 21.303], [-2.344, 7.039, 21.342], [2.112, 7.665, 23.587], [-4.136, 4.527, 23.576], [-2.347, 7.037, 23.596], [4.791, 5.78, 23.611], [-1.453, 2.627, 23.591], [0.332, 5.15, 23.598], [-0.565, 9.565, 23.584], [-6.806, 6.415, 23.635], [2.999, 3.266, 23.641], [7.02, 6.095, 23.626], [0.771, 2.946, 23.638], [2.559, 5.47, 23.637], [1.668, 9.873, 23.676], [-4.57, 6.728, 23.644], [-2.787, 9.238, 23.676], [4.34, 7.988, 23.645], [-1.903, 4.836, 23.663], [-0.121, 7.361, 23.656]]}}, {"contact_face": "(111)", "contact_strains_percent": [2.2, 0.4], "area_angstrom2": 91.0, "formula": "Al29As51Ga24Hf50N57", "electron_barrier_eV": 0.49, "hole_barrier_eV": 1.25, "interface_energy_J_per_m2": 1.45, "rough_electron_barriers_at_the_semiconductors_upper_and_lower_faces_from_the_field_in_its_middle_eV": [0.4, 0.57], "k_mesh": [6, 2, 1], "largest_force_eV_per_angstrom": 0.029, "relaxation_settled": true, "thickest_mixed_layer_angstrom": 0.0, "contact_atoms": 107, "contact_atoms_over_3.6_angstrom_from_the_semiconductors": 69, "structure_from_the_learned_potential": {"lattice_angstrom": [[0.0, 5.667, 0.0], [-16.059, 0.0, 0.0], [1.934, 1.141, 39.668]], "species": ["N", "N", "N", "N", "N", "N", "N", "N", "N", "N", "Hf", "Hf", "Hf", "Hf", "Hf", "Hf", "Hf", "Hf", "Hf", "Hf", "N", "N", "N", "N", "N", "N", "N", "N", "N", "As", "Al", "Al", "Al", "Al", "Al", "As", "As", "As", "As", "Ga", "Ga", "As", "Ga", "Ga", "As", "Al", "Al", "Al", "Al", "As", "As", "As", "As", "Ga", "As", "Ga", "As", "Ga", "As", "Ga", "As", "Al", "Al", "Al", "Al", "As", "As", "As", "As", "Ga", "As", "Ga", "As", "Ga", "As", "Ga", "As", "Al", "Al", "Al", "Al", "As", "As", "As", "As", "Ga", "As", "Ga", "As", "Ga", "As", "Ga", "As", "Al", "Al", "Al", "Al", "As", "As", "As", "As", "Ga", "As", "Ga", "As", "Ga", "As", "Ga", "As", "As", "As", "As", "Al", "Al", "As", "Al", "Al", "Ga", "Ga", "As", "As", "Ga", "As", "Ga", "As", "As", "As", "Al", "Al", "Al", "Al", "As", "As", "N", "N", "N", "N", "N", "N", "N", "N", "Hf", "Hf", "Hf", "Hf", "Hf", "Hf", "Hf", "Hf", "Hf", "Hf", "N", "N", "N", "N", "N", "N", "N", "N", "N", "N", "Hf", "Hf", "Hf", "Hf", "Hf", "Hf", "Hf", "Hf", "Hf", "Hf", "N", "N", "N", "N", "N", "N", "N", "N", "N", "N", "Hf", "Hf", "Hf", "Hf", "Hf", "Hf", "Hf", "Hf", "Hf", "Hf", "N", "N", "N", "N", "N", "N", "N", "N", "N", "N", "Hf", "Hf", "Hf", "Hf", "Hf", "Hf", "Hf", "Hf", "Hf", "Hf"], "cartesian_positions_angstrom": [[-1.662, 2.437, -15.986], [-14.492, 2.442, -16.006], [-11.298, 2.57, -15.954], [-8.066, 2.613, -15.9], [-0.026, 5.274, -15.97], [-12.896, 5.438, -15.954], [-9.701, 5.49, -15.902], [-3.294, 5.364, -15.927], [-4.839, 2.54, -15.884], [-6.481, 5.488, -15.869], [-0.024, 3.345, -14.797], [-12.927, 3.532, -14.77], [-1.663, 0.526, -14.735], [-6.477, 3.584, -14.647], [-9.717, 3.606, -14.656], [-3.189, 3.461, -14.626], [-14.518, 0.601, -14.624], [-8.07, 0.779, -14.458], [-11.361, 0.766, -14.474], [-4.796, 0.751, -14.46], [-11.375, 4.516, -13.57], [-3.066, 1.613, -13.546], [-13.026, 1.696, -13.559], [-8.118, 4.531, -13.538], [-6.465, 1.734, -13.5], [-9.748, 1.757, -13.488], [-14.604, 4.245, -13.402], [-0.143, 1.343, -13.351], [-1.437, 4.101, -13.35], [-4.616, 4.46, -12.535], [-1.663, 2.327, -12.479], [-0.037, 5.071, -12.449], [-13.841, 2.791, -12.229], [-6.137, 2.617, -11.904], [-9.936, 2.475, -11.787], [-11.792, 4.065, -11.755], [-8.097, 4.059, -11.699], [-1.986, 1.453, -10.193], [-14.128, 1.495, -10.117], [-3.989, 5.626, -10.222], [-0.004, 5.601, -10.089], [-5.968, 1.342, -9.912], [-12.106, 5.745, -9.985], [-7.998, 5.665, -9.875], [-10.022, 1.294, -9.771], [-2.007, 2.803, -8.082], [-14.091, 2.827, -8.039], [-5.949, 2.842, -7.982], [-10.063, 2.889, -7.946], [-3.97, 4.262, -8.127], [-0.02, 4.252, -8.06], [-12.1, 4.246, -8.039], [-7.992, 4.175, -7.974], [-12.044, 0.0, -6.022], [-14.051, 1.422, -6.022], [-8.029, 0.0, -6.022], [-10.037, 1.422, -6.022], [-4.015, 0.0, -6.022], [-6.022, 1.422, -6.022], [0.0, 0.0, -6.022], [-2.007, 1.422, -6.022], [-14.051, 2.833, -4.015], [-10.037, 2.833, -4.015], [-6.022, 2.833, -4.015], [-2.007, 2.833, -4.015], [-12.044, 4.245, -4.015], [-8.029, 4.245, -4.015], [-4.015, 4.245, -4.015], [0.0, 4.245, -4.015], [-12.044, 0.0, -2.007], [-14.051, 1.422, -2.007], [-8.029, 0.0, -2.007], [-10.037, 1.422, -2.007], [-4.015, 0.0, -2.007], [-6.022, 1.422, -2.007], [0.0, 0.0, -2.007], [-2.007, 1.422, -2.007], [-14.051, 2.833, 0.0], [-10.037, 2.833, 0.0], [-6.022, 2.833, 0.0], [-2.007, 2.833, 0.0], [-12.044, 4.245, 0.0], [-8.029, 4.245, 0.0], [-4.015, 4.245, 0.0], [0.0, 4.245, 0.0], [-12.044, 0.0, 2.007], [-14.051, 1.422, 2.007], [-8.029, 0.0, 2.007], [-10.037, 1.422, 2.007], [-4.015, 0.0, 2.007], [-6.022, 1.422, 2.007], [0.0, 0.0, 2.007], [-2.007, 1.422, 2.007], [-14.051, 2.833, 4.015], [-10.037, 2.833, 4.015], [-6.022, 2.833, 4.015], [-2.007, 2.833, 4.015], [-12.044, 4.245, 4.015], [-8.029, 4.245, 4.015], [-4.015, 4.245, 4.015], [0.0, 4.245, 4.015], [-12.044, 0.0, 6.022], [-14.051, 1.422, 6.022], [-8.029, 0.0, 6.022], [-10.037, 1.422, 6.022], [-4.015, 0.0, 6.022], [-6.022, 1.422, 6.022], [0.0, 0.0, 6.022], [-2.007, 1.422, 6.022], [-8.034, 4.172, 7.965], [-4.01, 4.217, 8.009], [-12.083, 4.263, 8.105], [-6.023, 2.843, 7.949], [-10.065, 2.864, 7.967], [-16.03, 4.27, 8.156], [-1.966, 2.861, 7.995], [-14.078, 2.78, 8.121], [-4.057, 5.764, 9.884], [-8.004, 5.544, 9.934], [-6.121, 1.37, 9.87], [-9.886, 1.383, 9.892], [-12.009, 5.85, 10.019], [-2.008, 1.401, 9.968], [-0.057, 5.624, 10.285], [-14.088, 1.491, 10.308], [-4.375, 4.128, 11.665], [-11.418, 4.186, 11.732], [-9.531, 2.64, 11.892], [-6.249, 2.639, 11.881], [-2.487, 2.635, 11.948], [-13.43, 2.95, 12.28], [-7.874, 4.524, 12.309], [-1.15, 4.604, 12.572], [-4.499, 4.622, 13.492], [-14.08, 4.373, 13.563], [-11.049, 4.594, 13.563], [-9.446, 1.793, 13.525], [-6.128, 1.799, 13.509], [-2.888, 1.793, 13.545], [-12.664, 1.802, 13.611], [-15.685, 1.717, 13.733], [-15.686, 5.512, 14.528], [-12.629, 5.561, 14.53], [-6.123, 5.592, 14.513], [-2.912, 5.59, 14.521], [-9.405, 5.577, 14.535], [-4.512, 2.724, 14.596], [-1.226, 2.628, 14.602], [-7.775, 2.677, 14.604], [-11.018, 2.691, 14.652], [-14.218, 2.656, 14.833], [-7.758, 0.864, 15.864], [-4.537, 0.793, 15.86], [-6.126, 3.665, 15.892], [-9.379, 3.663, 15.919], [-10.959, 0.786, 15.925], [-1.311, 0.792, 15.935], [-2.918, 3.661, 15.922], [-14.166, 0.718, 16.029], [-15.802, 3.652, 16.026], [-12.542, 3.654, 16.053], [-10.927, 4.604, 17.266], [-9.327, 1.777, 17.242], [-14.173, 4.569, 17.338], [-12.541, 1.726, 17.333], [-1.353, 4.592, 17.249], [-15.807, 1.715, 17.336], [-4.556, 4.61, 17.218], [-2.955, 1.755, 17.249], [-7.739, 4.637, 17.172], [-6.149, 1.776, 17.212], [-9.311, 5.563, 18.518], [-7.725, 2.758, 18.5], [-12.544, 5.516, 18.561], [-10.929, 2.72, 18.539], [-15.807, 5.505, 18.565], [-14.172, 2.671, 18.576], [-2.96, 5.544, 18.524], [-1.363, 2.71, 18.538], [-6.145, 5.563, 18.502], [-4.55, 2.729, 18.513], [-12.553, 3.64, 19.843], [-10.928, 0.832, 19.83], [-15.805, 3.628, 19.847], [-14.18, 0.792, 19.849], [-2.962, 3.667, 19.836], [-1.361, 0.818, 19.84], [-6.139, 3.695, 19.824], [-4.557, 0.853, 19.831], [-9.322, 3.686, 19.824], [-7.726, 0.863, 19.823], [-10.925, 4.619, 21.105], [-9.314, 1.817, 21.121], [-14.181, 4.556, 21.129], [-12.544, 1.742, 21.113], [-1.37, 4.6, 21.139], [-15.81, 1.731, 21.125], [-4.546, 4.653, 21.144], [-2.967, 1.781, 21.14], [-7.726, 4.669, 21.133], [-6.134, 1.837, 21.147], [-14.174, 2.64, 22.376], [-12.565, 5.524, 22.371], [-1.351, 2.705, 22.421], [-15.796, 5.501, 22.393], [-4.53, 2.782, 22.458], [-2.943, 5.59, 22.468], [-7.738, 2.796, 22.428], [-6.135, 5.637, 22.426], [-10.954, 2.732, 22.388], [-9.356, 5.619, 22.394]]}, "structure_relaxed_in_r2scan": {"lattice_angstrom": [[0.0, 5.667, 0.0], [-16.059, 0.0, 0.0], [1.96, 1.111, 39.636]], "species": ["N", "N", "N", "N", "N", "N", "N", "N", "N", "N", "Hf", "Hf", "Hf", "Hf", "Hf", "Hf", "Hf", "Hf", "Hf", "Hf", "N", "N", "N", "N", "N", "N", "N", "N", "N", "As", "Al", "Al", "Al", "Al", "Al", "As", "As", "As", "As", "Ga", "Ga", "As", "Ga", "Ga", "As", "Al", "Al", "Al", "Al", "As", "As", "As", "As", "Ga", "As", "Ga", "As", "Ga", "As", "Ga", "As", "Al", "Al", "Al", "Al", "As", "As", "As", "As", "Ga", "As", "Ga", "As", "Ga", "As", "Ga", "As", "Al", "Al", "Al", "Al", "As", "As", "As", "As", "Ga", "As", "Ga", "As", "Ga", "As", "Ga", "As", "Al", "Al", "Al", "Al", "As", "As", "As", "As", "Ga", "As", "Ga", "As", "Ga", "As", "Ga", "As", "As", "As", "As", "Al", "Al", "As", "Al", "Al", "Ga", "Ga", "As", "As", "Ga", "As", "Ga", "As", "As", "As", "Al", "Al", "Al", "Al", "As", "As", "N", "N", "N", "N", "N", "N", "N", "N", "Hf", "Hf", "Hf", "Hf", "Hf", "Hf", "Hf", "Hf", "Hf", "Hf", "N", "N", "N", "N", "N", "N", "N", "N", "N", "N", "Hf", "Hf", "Hf", "Hf", "Hf", "Hf", "Hf", "Hf", "Hf", "Hf", "N", "N", "N", "N", "N", "N", "N", "N", "N", "N", "Hf", "Hf", "Hf", "Hf", "Hf", "Hf", "Hf", "Hf", "Hf", "Hf", "N", "N", "N", "N", "N", "N", "N", "N", "N", "N", "Hf", "Hf", "Hf", "Hf", "Hf", "Hf", "Hf", "Hf", "Hf", "Hf"], "cartesian_positions_angstrom": [[-1.678, 2.445, -15.998], [-14.499, 2.471, -15.988], [-11.327, 2.575, -15.936], [-8.075, 2.618, -15.884], [-0.033, 5.284, -15.964], [-12.902, 5.444, -15.954], [-9.716, 5.514, -15.882], [-3.316, 5.372, -15.913], [-4.857, 2.548, -15.892], [-6.501, 5.498, -15.877], [-0.051, 3.368, -14.794], [-12.935, 3.56, -14.772], [-1.669, 0.556, -14.758], [-6.511, 3.591, -14.688], [-9.721, 3.643, -14.691], [-3.204, 3.488, -14.637], [-14.539, 0.629, -14.655], [-8.091, 0.799, -14.463], [-11.37, 0.791, -14.47], [-4.795, 0.781, -14.462], [-11.389, 4.536, -13.57], [-3.085, 1.618, -13.536], [-13.038, 1.71, -13.553], [-8.114, 4.557, -13.536], [-6.472, 1.748, -13.505], [-9.761, 1.766, -13.484], [-14.62, 4.25, -13.399], [-0.167, 1.305, -13.304], [-1.442, 4.096, -13.319], [-4.631, 4.487, -12.526], [-1.683, 2.314, -12.47], [-0.047, 5.1, -12.461], [-13.84, 2.796, -12.228], [-6.127, 2.623, -11.914], [-9.946, 2.505, -11.799], [-11.811, 4.068, -11.746], [-8.09, 4.046, -11.701], [-1.994, 1.462, -10.16], [-14.124, 1.51, -10.098], [-3.985, 5.602, -10.266], [-0.007, 5.593, -10.079], [-5.954, 1.343, -9.909], [-12.1, 5.75, -9.984], [-7.98, 5.662, -9.893], [-10.013, 1.294, -9.78], [-2.021, 2.816, -8.079], [-14.08, 2.84, -8.04], [-5.945, 2.843, -7.994], [-10.051, 2.888, -7.966], [-3.976, 4.28, -8.109], [-0.019, 4.252, -8.033], [-12.085, 4.255, -8.023], [-7.987, 4.188, -7.966], [-12.044, 0.0, -6.022], [-14.051, 1.422, -6.022], [-8.029, 0.0, -6.022], [-10.037, 1.422, -6.022], [-4.015, 0.0, -6.022], [-6.022, 1.422, -6.022], [0.0, 0.0, -6.022], [-2.007, 1.422, -6.022], [-14.051, 2.833, -4.015], [-10.037, 2.833, -4.015], [-6.022, 2.833, -4.015], [-2.007, 2.833, -4.015], [-12.044, 4.245, -4.015], [-8.029, 4.245, -4.015], [-4.015, 4.245, -4.015], [0.0, 4.245, -4.015], [-12.044, 0.0, -2.007], [-14.051, 1.422, -2.007], [-8.029, 0.0, -2.007], [-10.037, 1.422, -2.007], [-4.015, 0.0, -2.007], [-6.022, 1.422, -2.007], [0.0, 0.0, -2.007], [-2.007, 1.422, -2.007], [-14.051, 2.833, 0.0], [-10.037, 2.833, 0.0], [-6.022, 2.833, 0.0], [-2.007, 2.833, 0.0], [-12.044, 4.245, 0.0], [-8.029, 4.245, 0.0], [-4.015, 4.245, 0.0], [0.0, 4.245, 0.0], [-12.044, 0.0, 2.007], [-14.051, 1.422, 2.007], [-8.029, 0.0, 2.007], [-10.037, 1.422, 2.007], [-4.015, 0.0, 2.007], [-6.022, 1.422, 2.007], [0.0, 0.0, 2.007], [-2.007, 1.422, 2.007], [-14.051, 2.833, 4.015], [-10.037, 2.833, 4.015], [-6.022, 2.833, 4.015], [-2.007, 2.833, 4.015], [-12.044, 4.245, 4.015], [-8.029, 4.245, 4.015], [-4.015, 4.245, 4.015], [0.0, 4.245, 4.015], [-12.044, 0.0, 6.022], [-14.051, 1.422, 6.022], [-8.029, 0.0, 6.022], [-10.037, 1.422, 6.022], [-4.015, 0.0, 6.022], [-6.022, 1.422, 6.022], [0.0, 0.0, 6.022], [-2.007, 1.422, 6.022], [-8.032, 4.187, 7.954], [-4.015, 4.228, 7.993], [-12.077, 4.279, 8.094], [-6.025, 2.844, 7.964], [-10.058, 2.867, 7.984], [-16.029, 4.287, 8.128], [-1.966, 2.872, 8.003], [-14.079, 2.789, 8.131], [-4.054, 5.754, 9.901], [-8.009, 5.525, 9.959], [-6.124, 1.364, 9.874], [-9.881, 1.392, 9.902], [-12.012, 5.863, 10.039], [-2.008, 1.399, 9.944], [-0.082, 5.576, 10.328], [-14.106, 1.5, 10.301], [-4.358, 4.099, 11.646], [-11.434, 4.168, 11.704], [-9.52, 2.681, 11.902], [-6.249, 2.662, 11.887], [-2.456, 2.637, 11.937], [-13.444, 2.95, 12.289], [-7.869, 4.53, 12.297], [-1.105, 4.603, 12.524], [-4.488, 4.605, 13.483], [-14.072, 4.362, 13.547], [-11.024, 4.582, 13.543], [-9.428, 1.803, 13.514], [-6.125, 1.811, 13.507], [-2.869, 1.816, 13.541], [-12.654, 1.801, 13.602], [-15.688, 1.722, 13.722], [-15.702, 5.505, 14.518], [-12.633, 5.546, 14.496], [-6.098, 5.586, 14.539], [-2.912, 5.597, 14.536], [-9.4, 5.577, 14.556], [-4.5, 2.717, 14.605], [-1.218, 2.63, 14.604], [-7.762, 2.669, 14.604], [-11.007, 2.685, 14.657], [-14.209, 2.634, 14.835], [-7.75, 0.876, 15.856], [-4.522, 0.814, 15.867], [-6.112, 3.689, 15.875], [-9.371, 3.683, 15.887], [-10.957, 0.799, 15.908], [-1.31, 0.808, 15.917], [-2.925, 3.68, 15.911], [-14.137, 0.718, 15.998], [-15.788, 3.667, 15.995], [-12.542, 3.666, 16.007], [-10.936, 4.606, 17.238], [-9.318, 1.801, 17.202], [-14.152, 4.587, 17.294], [-12.528, 1.734, 17.314], [-1.333, 4.579, 17.228], [-15.808, 1.714, 17.305], [-4.539, 4.636, 17.196], [-2.919, 1.783, 17.22], [-7.737, 4.629, 17.178], [-6.148, 1.797, 17.171], [-9.314, 5.565, 18.516], [-7.716, 2.753, 18.523], [-12.542, 5.499, 18.544], [-10.922, 2.715, 18.54], [-15.782, 5.5, 18.553], [-14.164, 2.67, 18.559], [-2.948, 5.538, 18.52], [-1.346, 2.723, 18.548], [-6.129, 5.567, 18.51], [-4.545, 2.727, 18.532], [-12.544, 3.642, 19.805], [-10.948, 0.832, 19.792], [-15.781, 3.634, 19.808], [-14.149, 0.8, 19.818], [-2.925, 3.669, 19.806], [-1.334, 0.823, 19.783], [-6.146, 3.696, 19.813], [-4.538, 0.843, 19.836], [-9.326, 3.674, 19.801], [-7.721, 0.854, 19.8], [-10.92, 4.613, 21.08], [-9.315, 1.816, 21.078], [-14.173, 4.538, 21.086], [-12.536, 1.748, 21.086], [-1.354, 4.601, 21.11], [-15.799, 1.728, 21.089], [-4.524, 4.633, 21.098], [-2.941, 1.775, 21.099], [-7.73, 4.651, 21.083], [-6.13, 1.836, 21.104], [-14.149, 2.626, 22.381], [-12.574, 5.497, 22.369], [-1.346, 2.674, 22.444], [-15.777, 5.488, 22.401], [-4.53, 2.751, 22.456], [-2.914, 5.566, 22.457], [-7.725, 2.758, 22.437], [-6.148, 5.603, 22.409], [-10.945, 2.697, 22.389], [-9.324, 5.592, 22.382]]}}, {"contact_face": "(110)", "contact_strains_percent": [2.4, 2.2], "area_angstrom2": 45.5, "formula": "Al14As27Ga12Hf22N23", "electron_barrier_eV": 0.74, "hole_barrier_eV": 1.0, "interface_energy_J_per_m2": 1.36, "rough_electron_barriers_at_the_semiconductors_upper_and_lower_faces_from_the_field_in_its_middle_eV": [1.16, 0.32], "k_mesh": [6, 4, 1], "largest_force_eV_per_angstrom": 0.112, "relaxation_settled": true, "thickest_mixed_layer_angstrom": 0.0, "contact_atoms": 45, "contact_atoms_over_3.6_angstrom_from_the_semiconductors": 30, "structure_from_the_learned_potential": {"lattice_angstrom": [[0.0, 5.667, 0.0], [-8.029, 0.0, 0.0], [3.672, 1.552, 38.937]], "species": ["Hf", "Hf", "Hf", "N", "N", "N", "N", "N", "Hf", "Hf", "Hf", "N", "N", "N", "N", "Hf", "Hf", "Al", "Al", "As", "As", "Al", "As", "As", "Ga", "As", "Ga", "Al", "Al", "As", "As", "Ga", "As", "Ga", "As", "Al", "Al", "As", "As", "Ga", "As", "Ga", "As", "Al", "Al", "As", "As", "Ga", "As", "Ga", "As", "Al", "Al", "As", "As", "Ga", "As", "Ga", "As", "As", "As", "Al", "Al", "Ga", "Ga", "As", "As", "As", "Al", "As", "Hf", "Hf", "N", "N", "N", "Hf", "N", "Hf", "Hf", "N", "N", "N", "N", "Hf", "Hf", "Hf", "N", "N", "N", "Hf", "Hf", "Hf", "N", "N", "N", "Hf", "Hf", "Hf"], "cartesian_positions_angstrom": [[-3.273, 5.861, -17.848], [-5.905, 3.988, -17.844], [-0.573, 2.094, -17.718], [-4.58, 2.098, -17.818], [-7.289, 5.869, -17.788], [-1.879, 3.991, -17.776], [-1.986, 1.123, -16.221], [-7.192, 3.06, -16.207], [-5.958, 1.156, -16.203], [-3.19, 3.05, -16.17], [-0.575, 4.935, -16.122], [-4.606, 4.899, -16.119], [-4.563, 2.075, -14.895], [-7.108, 5.673, -14.84], [-2.02, 4.199, -14.793], [-3.3, 0.331, -14.664], [-5.917, 3.851, -14.652], [-7.417, 0.817, -13.206], [-1.938, 3.823, -12.973], [-1.774, 1.476, -12.677], [-4.264, 4.502, -12.351], [-6.111, 2.708, -11.956], [-7.844, 4.428, -11.897], [-2.022, 1.274, -10.204], [-4.108, 5.628, -10.137], [-6.009, 1.456, -9.88], [-7.992, 5.67, -9.859], [-2.025, 2.815, -8.105], [-5.982, 2.882, -7.941], [-3.991, 4.263, -8.083], [-0.006, 4.194, -7.964], [-4.015, 0.0, -6.022], [-6.022, 1.422, -6.022], [0.0, 0.0, -6.022], [-2.007, 1.422, -6.022], [-6.022, 2.833, -4.015], [-2.007, 2.833, -4.015], [-4.015, 4.245, -4.015], [0.0, 4.245, -4.015], [-4.015, 0.0, -2.007], [-6.022, 1.422, -2.007], [0.0, 0.0, -2.007], [-2.007, 1.422, -2.007], [-6.022, 2.833, 0.0], [-2.007, 2.833, 0.0], [-4.015, 4.245, 0.0], [0.0, 4.245, 0.0], [-4.015, 0.0, 2.007], [-6.022, 1.422, 2.007], [0.0, 0.0, 2.007], [-2.007, 1.422, 2.007], [-6.022, 2.833, 4.015], [-2.007, 2.833, 4.015], [-4.015, 4.245, 4.015], [0.0, 4.245, 4.015], [-4.015, 0.0, 6.022], [-6.022, 1.422, 6.022], [0.0, 0.0, 6.022], [-2.007, 1.422, 6.022], [-0.019, 4.265, 7.972], [-4.009, 4.193, 8.04], [-6.039, 2.819, 8.047], [-2.006, 2.792, 8.099], [-0.134, 5.792, 9.918], [-3.911, 5.632, 10.013], [-5.96, 1.306, 10.02], [-2.087, 1.544, 10.27], [-0.211, 3.743, 11.182], [-5.931, 2.975, 11.775], [-3.84, 4.428, 12.299], [-2.049, 2.521, 13.085], [-7.664, 4.7, 13.464], [-0.86, 0.812, 13.461], [-6.392, 2.791, 13.534], [-0.953, 3.642, 14.738], [-4.897, 3.586, 14.719], [-3.483, 1.81, 14.746], [-2.285, 5.61, 14.804], [-7.544, 1.748, 14.858], [-6.314, 5.524, 14.923], [-3.608, 4.589, 16.352], [-6.195, 2.714, 16.404], [-0.96, 0.786, 16.414], [-4.895, 0.802, 16.308], [-2.246, 2.738, 16.391], [-7.622, 4.574, 16.49], [-0.927, 3.64, 18.016], [-6.241, 5.55, 17.958], [-3.596, 1.753, 17.952], [-7.61, 1.75, 18.003], [-4.914, 3.656, 17.986], [-2.281, 5.526, 17.988], [-0.923, 0.809, 19.523], [-6.247, 2.708, 19.58], [-3.607, 4.58, 19.599], [-7.597, 4.585, 19.552], [-4.932, 0.812, 19.55], [-2.265, 2.707, 19.539]]}, "structure_relaxed_in_r2scan": {"lattice_angstrom": [[0.0, 5.667, 0.0], [-8.029, 0.0, 0.0], [3.66, 1.539, 38.926]], "species": ["Hf", "Hf", "Hf", "N", "N", "N", "N", "N", "Hf", "Hf", "Hf", "N", "N", "N", "N", "Hf", "Hf", "Al", "Al", "As", "As", "Al", "As", "As", "Ga", "As", "Ga", "Al", "Al", "As", "As", "Ga", "As", "Ga", "As", "Al", "Al", "As", "As", "Ga", "As", "Ga", "As", "Al", "Al", "As", "As", "Ga", "As", "Ga", "As", "Al", "Al", "As", "As", "Ga", "As", "Ga", "As", "As", "As", "Al", "Al", "Ga", "Ga", "As", "As", "As", "Al", "As", "Hf", "Hf", "N", "N", "N", "Hf", "N", "Hf", "Hf", "N", "N", "N", "N", "Hf", "Hf", "Hf", "N", "N", "N", "Hf", "Hf", "Hf", "N", "N", "N", "Hf", "Hf", "Hf"], "cartesian_positions_angstrom": [[-3.274, 5.846, -17.792], [-5.883, 4.036, -17.818], [-0.572, 2.107, -17.726], [-4.579, 2.109, -17.799], [-7.266, 5.884, -17.779], [-1.881, 4.008, -17.751], [-1.973, 1.139, -16.216], [-7.176, 3.091, -16.214], [-5.964, 1.174, -16.204], [-3.171, 3.055, -16.175], [-0.576, 4.954, -16.108], [-4.593, 4.923, -16.146], [-4.569, 2.094, -14.876], [-7.107, 5.712, -14.831], [-2.019, 4.214, -14.778], [-3.317, 0.334, -14.645], [-5.882, 3.878, -14.672], [-7.399, 0.811, -13.18], [-1.945, 3.818, -12.967], [-1.762, 1.459, -12.655], [-4.264, 4.483, -12.327], [-6.1, 2.72, -11.953], [-7.842, 4.416, -11.893], [-2.043, 1.264, -10.189], [-4.125, 5.61, -10.13], [-6.026, 1.444, -9.886], [-8.006, 5.66, -9.862], [-2.031, 2.814, -8.115], [-5.988, 2.874, -7.954], [-3.998, 4.265, -8.067], [-0.011, 4.194, -7.959], [-4.015, 0.0, -6.022], [-6.022, 1.422, -6.022], [0.0, 0.0, -6.022], [-2.007, 1.422, -6.022], [-6.022, 2.833, -4.015], [-2.007, 2.833, -4.015], [-4.015, 4.245, -4.015], [0.0, 4.245, -4.015], [-4.015, 0.0, -2.007], [-6.022, 1.422, -2.007], [0.0, 0.0, -2.007], [-2.007, 1.422, -2.007], [-6.022, 2.833, 0.0], [-2.007, 2.833, 0.0], [-4.015, 4.245, 0.0], [0.0, 4.245, 0.0], [-4.015, 0.0, 2.007], [-6.022, 1.422, 2.007], [0.0, 0.0, 2.007], [-2.007, 1.422, 2.007], [-6.022, 2.833, 4.015], [-2.007, 2.833, 4.015], [-4.015, 4.245, 4.015], [0.0, 4.245, 4.015], [-4.015, 0.0, 6.022], [-6.022, 1.422, 6.022], [0.0, 0.0, 6.022], [-2.007, 1.422, 6.022], [-0.008, 4.274, 7.974], [-4.008, 4.198, 8.031], [-6.031, 2.817, 8.052], [-2.003, 2.8, 8.101], [-0.144, 5.781, 9.947], [-3.914, 5.621, 10.026], [-5.961, 1.306, 10.036], [-2.103, 1.538, 10.265], [-0.214, 3.7, 11.172], [-5.91, 2.996, 11.769], [-3.851, 4.465, 12.334], [-2.071, 2.49, 13.094], [-7.677, 4.715, 13.441], [-0.855, 0.811, 13.451], [-6.385, 2.796, 13.52], [-0.958, 3.641, 14.707], [-4.915, 3.598, 14.723], [-3.474, 1.824, 14.777], [-2.272, 5.6, 14.844], [-7.54, 1.776, 14.831], [-6.314, 5.522, 14.922], [-3.613, 4.589, 16.353], [-6.217, 2.706, 16.415], [-0.942, 0.81, 16.423], [-4.901, 0.808, 16.308], [-2.214, 2.765, 16.372], [-7.634, 4.556, 16.47], [-0.929, 3.639, 18.029], [-6.239, 5.555, 17.971], [-3.602, 1.761, 17.962], [-7.609, 1.737, 18.001], [-4.903, 3.664, 17.938], [-2.296, 5.547, 17.981], [-0.927, 0.818, 19.5], [-6.262, 2.703, 19.549], [-3.608, 4.593, 19.582], [-7.593, 4.567, 19.548], [-4.946, 0.809, 19.594], [-2.264, 2.728, 19.528]]}}, {"contact_face": "(100)", "contact_strains_percent": [2.3, -3.5], "area_angstrom2": 91.0, "formula": "Al28As61Ga31Hf53N54", "electron_barrier_eV": 1.03, "hole_barrier_eV": 0.71, "interface_energy_J_per_m2": 1.16, "k_mesh": [4, 2, 1], "largest_force_eV_per_angstrom": 0.056, "relaxation_settled": true, "thickest_mixed_layer_angstrom": 0.0, "contact_atoms": 107, "contact_atoms_over_3.6_angstrom_from_the_semiconductors": 72, "structure_from_the_learned_potential": {"lattice_angstrom": [[4.015, 5.667, 0.0], [-12.044, 5.667, 0.0], [-0.123, -0.044, 44.97]], "species": ["N", "N", "N", "N", "N", "N", "N", "Hf", "Hf", "Hf", "Hf", "N", "Hf", "N", "Hf", "Hf", "Hf", "Hf", "N", "N", "N", "N", "N", "N", "N", "N", "N", "Hf", "Hf", "Hf", "Hf", "Hf", "Hf", "Hf", "Hf", "As", "Ga", "As", "Ga", "As", "Ga", "Ga", "As", "Al", "Al", "Al", "As", "Al", "As", "As", "As", "As", "As", "As", "As", "Ga", "Ga", "Ga", "Ga", "Al", "Al", "Al", "Al", "As", "As", "As", "As", "Ga", "As", "Ga", "As", "Ga", "As", "Ga", "As", "Al", "Al", "Al", "Al", "As", "As", "As", "As", "Ga", "As", "Ga", "As", "Ga", "As", "Ga", "As", "Al", "Al", "Al", "Al", "As", "As", "As", "As", "Ga", "As", "Ga", "As", "Ga", "As", "Ga", "As", "Al", "Al", "Al", "Al", "As", "As", "As", "As", "Ga", "As", "Ga", "As", "Ga", "As", "Ga", "As", "As", "As", "As", "As", "Al", "Al", "Al", "Al", "Ga", "Ga", "Ga", "Ga", "As", "As", "As", "As", "As", "As", "As", "Al", "Al", "Al", "Al", "As", "Ga", "As", "Ga", "As", "Ga", "As", "As", "As", "Hf", "Hf", "Hf", "Hf", "Hf", "Hf", "Hf", "Hf", "N", "Hf", "N", "N", "N", "N", "N", "N", "N", "N", "Hf", "Hf", "Hf", "Hf", "Hf", "Hf", "Hf", "N", "Hf", "N", "N", "Hf", "N", "N", "N", "N", "N", "N", "N", "N", "N", "N", "N", "N", "N", "N", "N", "Hf", "Hf", "Hf", "Hf", "Hf", "Hf", "Hf", "Hf", "Hf", "N", "N", "N", "N", "N", "N", "N", "N", "N", "Hf", "Hf", "Hf", "Hf", "Hf", "Hf", "Hf", "Hf", "Hf"], "cartesian_positions_angstrom": [[-9.081, 9.146, -19.171], [0.266, 7.248, -19.178], [-6.413, 5.339, -19.1], [-9.538, 6.015, -19.043], [-0.617, 0.936, -19.045], [-3.3, 4.715, -19.075], [-2.849, 7.86, -19.068], [-1.484, 5.989, -19.165], [-4.654, 6.591, -19.133], [-5.081, 3.443, -19.134], [-1.977, 2.802, -19.124], [-0.17, 4.089, -19.048], [1.633, 5.341, -19.107], [-5.976, 8.528, -18.993], [-7.78, 7.28, -19.065], [-8.181, 4.122, -19.053], [1.184, 2.229, -19.067], [-7.331, 10.417, -18.965], [1.441, 5.569, -17.013], [-1.525, 5.971, -17.019], [-4.611, 6.585, -16.999], [-7.607, 7.077, -16.972], [-5.065, 3.417, -16.947], [0.959, 2.193, -16.924], [-4.068, 9.601, -16.906], [-2.005, 2.876, -16.918], [-7.033, 10.487, -16.837], [-3.276, 4.667, -16.834], [-0.079, 4.068, -16.79], [-2.84, 7.83, -16.747], [-6.034, 8.59, -16.699], [-0.755, 0.889, -16.565], [-9.576, 6.365, -16.476], [-6.392, 5.388, -16.379], [0.191, 7.192, -16.284], [-5.874, 7.299, -14.181], [-3.998, 5.541, -14.217], [-1.945, 7.21, -14.181], [-0.117, 5.307, -14.138], [-2.171, 1.383, -14.067], [-8.042, 11.368, -13.978], [-7.92, 5.674, -14.019], [-9.959, 7.118, -13.957], [-1.962, 8.515, -12.098], [-5.982, 8.508, -12.062], [-2.064, 2.824, -12.05], [-4.006, 4.303, -12.073], [-10.044, 8.523, -11.991], [-8.021, 9.899, -12.051], [-7.979, 4.25, -12.032], [-0.044, 4.2, -11.987], [-2.0, 7.105, -10.072], [-6.009, 7.095, -10.056], [-2.023, 1.402, -10.052], [-10.024, 7.081, -10.02], [-3.997, 5.671, -10.041], [-8.01, 5.663, -10.03], [-8.028, 11.343, -10.032], [-0.022, 5.666, -10.006], [-2.002, 8.494, -8.04], [-2.017, 2.821, -8.035], [-6.015, 8.499, -8.034], [-10.036, 8.5, -8.018], [-4.013, 4.245, -8.034], [-8.027, 9.905, -8.034], [-0.008, 4.226, -8.02], [-8.021, 4.239, -8.026], [-8.029, 5.667, -6.022], [-6.022, 7.089, -6.022], [-4.015, 5.667, -6.022], [-2.007, 7.089, -6.022], [4.015, 5.667, -6.022], [-10.037, 7.089, -6.022], [0.0, 5.667, -6.022], [-2.007, 1.422, -6.022], [-6.022, 8.5, -4.015], [-6.022, 2.833, -4.015], [2.007, 2.833, -4.015], [-2.007, 2.833, -4.015], [-8.029, 4.245, -4.015], [-4.015, 4.245, -4.015], [-8.029, 9.911, -4.015], [0.0, 4.245, -4.015], [-8.029, 5.667, -2.007], [-6.022, 7.089, -2.007], [-4.015, 5.667, -2.007], [-2.007, 7.089, -2.007], [4.015, 5.667, -2.007], [-10.037, 7.089, -2.007], [0.0, 5.667, -2.007], [-2.007, 1.422, -2.007], [-6.022, 8.5, 0.0], [-6.022, 2.833, 0.0], [-10.037, 8.5, 0.0], [-2.007, 2.833, 0.0], [-8.029, 4.245, 0.0], [-4.015, 4.245, 0.0], [-8.029, 9.911, 0.0], [0.0, 4.245, 0.0], [-8.029, 5.667, 2.007], [-6.022, 7.089, 2.007], [-4.015, 5.667, 2.007], [-2.007, 7.089, 2.007], [4.015, 5.667, 2.007], [-10.037, 7.089, 2.007], [0.0, 5.667, 2.007], [-2.007, 1.422, 2.007], [-6.022, 8.5, 4.015], [-6.022, 2.833, 4.015], [-10.037, 8.5, 4.015], [-2.007, 2.833, 4.015], [-8.029, 4.245, 4.015], [-4.015, 4.245, 4.015], [-8.029, 9.911, 4.015], [0.0, 4.245, 4.015], [-8.029, 5.667, 6.022], [-6.022, 7.089, 6.022], [-4.015, 5.667, 6.022], [-2.007, 7.089, 6.022], [4.015, 5.667, 6.022], [-10.037, 7.089, 6.022], [0.0, 5.667, 6.022], [-2.007, 1.422, 6.022], [-0.001, 4.237, 8.016], [-8.025, 9.898, 8.018], [-8.046, 4.226, 8.017], [-4.011, 4.265, 8.078], [-2.015, 2.839, 8.024], [-2.002, 8.513, 8.026], [-10.038, 8.498, 8.032], [-6.03, 8.474, 8.039], [0.011, 5.66, 10.017], [-8.077, 5.662, 10.01], [-8.012, 11.332, 10.012], [-3.99, 5.714, 10.106], [-1.991, 1.406, 10.012], [-6.049, 7.045, 10.046], [-1.979, 7.108, 10.042], [-10.051, 7.12, 10.061], [-8.118, 4.171, 11.956], [-8.025, 9.923, 12.001], [-0.02, 4.29, 12.044], [-2.003, 2.81, 12.009], [-2.011, 8.565, 12.002], [-6.11, 8.42, 12.064], [-10.044, 8.549, 12.082], [-3.975, 4.241, 12.12], [0.051, 5.869, 13.908], [-6.232, 7.022, 14.057], [-8.159, 5.328, 14.062], [-1.813, 1.484, 14.081], [-7.977, 11.137, 14.115], [-10.021, 7.202, 14.12], [-1.784, 7.56, 14.17], [-3.584, 4.573, 14.609], [-7.908, 7.149, 16.219], [-4.776, 6.533, 16.287], [1.502, 5.387, 16.362], [-1.626, 5.94, 16.281], [-2.082, 2.811, 16.493], [-5.193, 3.37, 16.493], [1.076, 2.146, 16.642], [-4.318, 9.726, 16.725], [-0.258, 4.004, 16.76], [-7.43, 10.31, 16.75], [-6.13, 8.505, 16.826], [-6.477, 5.291, 16.836], [-9.208, 9.076, 16.829], [0.154, 7.211, 16.82], [-3.077, 7.857, 16.835], [-0.731, 0.925, 16.893], [-9.667, 5.923, 16.915], [-3.388, 4.711, 16.943], [-0.298, 4.075, 18.959], [0.147, 7.191, 18.981], [-2.972, 7.802, 18.993], [-6.52, 5.33, 19.008], [-6.106, 8.431, 19.031], [-3.418, 4.688, 19.03], [-9.217, 9.081, 19.027], [-5.201, 3.409, 18.928], [-0.762, 0.908, 19.036], [-4.301, 9.719, 18.957], [-2.08, 2.8, 18.926], [-9.64, 5.954, 19.065], [1.043, 2.166, 18.947], [-7.436, 10.352, 18.989], [-1.627, 5.941, 18.941], [1.483, 5.311, 18.915], [-7.866, 7.193, 18.998], [-4.757, 6.573, 18.985], [-0.737, 0.904, 21.302], [-9.214, 9.091, 21.271], [-9.66, 5.942, 21.326], [0.154, 7.201, 21.242], [-0.294, 4.051, 21.258], [-2.97, 7.829, 21.275], [-3.414, 4.681, 21.29], [-6.089, 8.462, 21.308], [-6.534, 5.31, 21.276], [-1.629, 5.941, 21.313], [-2.072, 2.79, 21.311], [1.485, 5.313, 21.31], [-4.758, 6.577, 21.335], [-5.202, 3.417, 21.315], [-7.873, 7.203, 21.347], [-4.307, 9.722, 21.325], [1.045, 2.168, 21.313], [-7.433, 10.35, 21.324], [1.494, 5.313, 23.583], [1.05, 2.162, 23.604], [-7.423, 10.358, 23.642], [-1.632, 5.939, 23.552], [-2.075, 2.789, 23.572], [-4.76, 6.571, 23.58], [-5.206, 3.421, 23.575], [-7.875, 7.205, 23.626], [-4.314, 9.724, 23.616], [-3.419, 4.675, 23.547], [0.153, 7.198, 23.501], [-0.287, 4.045, 23.542], [-6.549, 5.314, 23.536], [-2.979, 7.834, 23.545], [-9.663, 5.952, 23.565], [-6.098, 8.474, 23.574], [-0.736, 0.901, 23.548], [-9.207, 9.095, 23.529]]}, "structure_relaxed_in_r2scan": {"lattice_angstrom": [[4.015, 5.667, 0.0], [-12.044, 5.667, 0.0], [-0.124, -0.026, 44.936]], "species": ["N", "N", "N", "N", "N", "N", "N", "Hf", "Hf", "Hf", "Hf", "N", "Hf", "N", "Hf", "Hf", "Hf", "Hf", "N", "N", "N", "N", "N", "N", "N", "N", "N", "Hf", "Hf", "Hf", "Hf", "Hf", "Hf", "Hf", "Hf", "As", "Ga", "As", "Ga", "As", "Ga", "Ga", "As", "Al", "Al", "Al", "As", "Al", "As", "As", "As", "As", "As", "As", "As", "Ga", "Ga", "Ga", "Ga", "Al", "Al", "Al", "Al", "As", "As", "As", "As", "Ga", "As", "Ga", "As", "Ga", "As", "Ga", "As", "Al", "Al", "Al", "Al", "As", "As", "As", "As", "Ga", "As", "Ga", "As", "Ga", "As", "Ga", "As", "Al", "Al", "Al", "Al", "As", "As", "As", "As", "Ga", "As", "Ga", "As", "Ga", "As", "Ga", "As", "Al", "Al", "Al", "Al", "As", "As", "As", "As", "Ga", "As", "Ga", "As", "Ga", "As", "Ga", "As", "As", "As", "As", "As", "Al", "Al", "Al", "Al", "Ga", "Ga", "Ga", "Ga", "As", "As", "As", "As", "As", "As", "As", "Al", "Al", "Al", "Al", "As", "Ga", "As", "Ga", "As", "Ga", "As", "As", "As", "Hf", "Hf", "Hf", "Hf", "Hf", "Hf", "Hf", "Hf", "N", "Hf", "N", "N", "N", "N", "N", "N", "N", "N", "Hf", "Hf", "Hf", "Hf", "Hf", "Hf", "Hf", "N", "Hf", "N", "N", "Hf", "N", "N", "N", "N", "N", "N", "N", "N", "N", "N", "N", "N", "N", "N", "N", "Hf", "Hf", "Hf", "Hf", "Hf", "Hf", "Hf", "Hf", "Hf", "N", "N", "N", "N", "N", "N", "N", "N", "N", "Hf", "Hf", "Hf", "Hf", "Hf", "Hf", "Hf", "Hf", "Hf"], "cartesian_positions_angstrom": [[-9.085, 9.122, -19.185], [0.256, 7.228, -19.157], [-6.416, 5.312, -19.109], [-9.547, 5.972, -19.065], [-0.618, 0.915, -19.054], [-3.305, 4.696, -19.042], [-2.852, 7.837, -19.049], [-1.483, 5.964, -19.109], [-4.672, 6.581, -19.082], [-5.092, 3.434, -19.101], [-1.969, 2.76, -19.083], [-0.189, 4.064, -19.024], [1.633, 5.298, -19.057], [-5.978, 8.498, -19.011], [-7.782, 7.255, -19.013], [-8.205, 4.109, -19.023], [1.192, 2.194, -19.011], [-7.332, 10.392, -18.897], [1.42, 5.52, -16.991], [-1.543, 5.949, -16.988], [-4.619, 6.581, -16.974], [-7.6, 7.043, -16.946], [-5.073, 3.41, -16.926], [0.95, 2.155, -16.903], [-4.073, 9.586, -16.895], [-2.018, 2.861, -16.902], [-7.024, 10.432, -16.815], [-3.288, 4.645, -16.769], [-0.096, 4.048, -16.74], [-2.828, 7.798, -16.724], [-6.016, 8.544, -16.637], [-0.778, 0.874, -16.588], [-9.583, 6.318, -16.48], [-6.414, 5.363, -16.367], [0.21, 7.194, -16.278], [-5.859, 7.312, -14.17], [-4.017, 5.564, -14.179], [-1.961, 7.195, -14.159], [-0.137, 5.34, -14.096], [-2.225, 1.432, -14.1], [-8.047, 11.348, -14.033], [-7.901, 5.65, -14.002], [-9.931, 7.063, -13.972], [-1.96, 8.514, -12.082], [-5.993, 8.533, -12.055], [-2.066, 2.815, -12.058], [-4.005, 4.306, -12.044], [-10.026, 8.492, -12.016], [-8.029, 9.915, -12.056], [-7.975, 4.25, -12.004], [-0.034, 4.171, -11.982], [-1.991, 7.098, -10.06], [-6.012, 7.11, -10.049], [-2.028, 1.401, -10.05], [-10.026, 7.082, -10.022], [-4.004, 5.686, -10.03], [-8.009, 5.674, -10.017], [-8.031, 11.346, -10.036], [-0.017, 5.651, -10.012], [-1.997, 8.499, -8.038], [-2.018, 2.824, -8.037], [-6.018, 8.508, -8.031], [-10.037, 8.501, -8.023], [-4.012, 4.258, -8.031], [-8.031, 9.918, -8.034], [-0.007, 4.234, -8.018], [-8.019, 4.248, -8.022], [-8.029, 5.667, -6.022], [-6.022, 7.089, -6.022], [-4.015, 5.667, -6.022], [-2.007, 7.089, -6.022], [4.015, 5.667, -6.022], [-10.037, 7.089, -6.022], [0.0, 5.667, -6.022], [-2.007, 1.422, -6.022], [-6.022, 8.5, -4.015], [-6.022, 2.833, -4.015], [2.007, 2.833, -4.015], [-2.007, 2.833, -4.015], [-8.029, 4.245, -4.015], [-4.015, 4.245, -4.015], [-8.029, 9.911, -4.015], [0.0, 4.245, -4.015], [-8.029, 5.667, -2.007], [-6.022, 7.089, -2.007], [-4.015, 5.667, -2.007], [-2.007, 7.089, -2.007], [4.015, 5.667, -2.007], [-10.037, 7.089, -2.007], [0.0, 5.667, -2.007], [-2.007, 1.422, -2.007], [-6.022, 8.5, 0.0], [-6.022, 2.833, 0.0], [-10.037, 8.5, 0.0], [-2.007, 2.833, 0.0], [-8.029, 4.245, 0.0], [-4.015, 4.245, 0.0], [-8.029, 9.911, 0.0], [0.0, 4.245, 0.0], [-8.029, 5.667, 2.007], [-6.022, 7.089, 2.007], [-4.015, 5.667, 2.007], [-2.007, 7.089, 2.007], [4.015, 5.667, 2.007], [-10.037, 7.089, 2.007], [0.0, 5.667, 2.007], [-2.007, 1.422, 2.007], [-6.022, 8.5, 4.015], [-6.022, 2.833, 4.015], [-10.037, 8.5, 4.015], [-2.007, 2.833, 4.015], [-8.029, 4.245, 4.015], [-4.015, 4.245, 4.015], [-8.029, 9.911, 4.015], [0.0, 4.245, 4.015], [-8.029, 5.667, 6.022], [-6.022, 7.089, 6.022], [-4.015, 5.667, 6.022], [-2.007, 7.089, 6.022], [4.015, 5.667, 6.022], [-10.037, 7.089, 6.022], [0.0, 5.667, 6.022], [-2.007, 1.422, 6.022], [0.006, 4.244, 8.013], [-8.014, 9.907, 8.011], [-8.041, 4.239, 8.018], [-4.004, 4.271, 8.072], [-2.008, 2.843, 8.022], [-2.0, 8.519, 8.028], [-10.028, 8.502, 8.032], [-6.023, 8.477, 8.042], [0.014, 5.666, 10.009], [-8.064, 5.656, 10.019], [-7.997, 11.341, 9.995], [-3.978, 5.723, 10.091], [-1.98, 1.4, 9.996], [-6.041, 7.047, 10.048], [-1.97, 7.113, 10.036], [-10.034, 7.124, 10.06], [-8.087, 4.144, 11.954], [-8.012, 9.935, 11.976], [-0.02, 4.308, 12.042], [-1.985, 2.808, 11.985], [-1.962, 8.547, 12.025], [-6.098, 8.426, 12.071], [-10.036, 8.572, 12.075], [-3.946, 4.24, 12.095], [-0.023, 5.876, 13.942], [-6.264, 7.036, 14.066], [-8.171, 5.367, 14.03], [-1.837, 1.442, 14.037], [-7.964, 11.13, 14.106], [-10.043, 7.207, 14.105], [-1.867, 7.564, 14.212], [-3.575, 4.55, 14.591], [-7.877, 7.145, 16.232], [-4.754, 6.494, 16.25], [1.464, 5.394, 16.382], [-1.649, 5.935, 16.323], [-2.11, 2.838, 16.362], [-5.179, 3.365, 16.46], [1.078, 2.123, 16.626], [-4.337, 9.711, 16.676], [-0.267, 3.984, 16.778], [-7.456, 10.305, 16.705], [-6.142, 8.503, 16.836], [-6.493, 5.284, 16.831], [-9.217, 9.075, 16.813], [0.173, 7.208, 16.815], [-3.106, 7.852, 16.85], [-0.74, 0.918, 16.884], [-9.673, 5.925, 16.89], [-3.406, 4.692, 16.937], [-0.314, 4.071, 18.94], [0.143, 7.197, 18.956], [-2.972, 7.792, 18.958], [-6.524, 5.324, 18.976], [-6.125, 8.429, 19.019], [-3.425, 4.677, 18.989], [-9.23, 9.082, 19.01], [-5.218, 3.412, 18.972], [-0.77, 0.908, 18.997], [-4.311, 9.719, 18.941], [-2.088, 2.795, 18.992], [-9.647, 5.95, 19.025], [1.027, 2.164, 18.944], [-7.444, 10.353, 18.961], [-1.636, 5.941, 18.979], [1.474, 5.305, 18.925], [-7.879, 7.194, 19.004], [-4.766, 6.57, 19.038], [-0.756, 0.913, 21.279], [-9.228, 9.089, 21.262], [-9.668, 5.935, 21.294], [0.144, 7.195, 21.22], [-0.31, 4.051, 21.243], [-2.986, 7.827, 21.247], [-3.421, 4.678, 21.258], [-6.092, 8.456, 21.28], [-6.544, 5.309, 21.242], [-1.642, 5.94, 21.335], [-2.083, 2.792, 21.333], [1.472, 5.313, 21.31], [-4.765, 6.564, 21.344], [-5.208, 3.408, 21.336], [-7.882, 7.201, 21.328], [-4.319, 9.727, 21.316], [1.044, 2.159, 21.287], [-7.454, 10.354, 21.271], [1.484, 5.314, 23.596], [1.033, 2.156, 23.603], [-7.425, 10.347, 23.624], [-1.635, 5.926, 23.583], [-2.083, 2.786, 23.6], [-4.776, 6.575, 23.607], [-5.216, 3.418, 23.6], [-7.886, 7.197, 23.632], [-4.325, 9.718, 23.615], [-3.439, 4.686, 23.544], [0.145, 7.2, 23.511], [-0.288, 4.035, 23.547], [-6.56, 5.307, 23.524], [-2.98, 7.824, 23.544], [-9.683, 5.956, 23.549], [-6.106, 8.466, 23.542], [-0.74, 0.885, 23.535], [-9.213, 9.091, 23.515]]}}], "notes_on_the_results": {"notes": ["the chemical potentials given are in the middle of the range that the two crystals allow; the search could add or remove atoms at those, as if from a reservoir, and the interface energy includes what that gained; had the two crystals been their only source, with pure elements left over, the same cells would give about 2.0 J/m², or less if those elements reacted in turn"]}, "run_times": ["structure search with the learned potential PET-MAD, 6 runs (98 to 228 atoms): 378 to 966 s each on 16 vCPUs (AMD EPYC, Intel Xeon).", "r²SCAN relaxation in our DFT code, 2 runs (227 to 228 atoms): 171 to 562 s each on 60 vCPUs (AMD EPYC).", "r²SCAN single point in our DFT code (228 atoms): 1,198 s on 60 vCPUs (AMD EPYC).", "r²SCAN relaxation in our DFT code, 2 runs (98 to 211 atoms): 117 to 783 s each on 16 vCPUs (AMD EPYC, Intel Xeon).", "r²SCAN single point in our DFT code, 2 runs (211 to 227 atoms): 181 to 210 s each on 60 vCPUs (AMD EPYC).", "r²SCAN single point in our DFT code (98 atoms): 168 s on 16 vCPUs (AMD EPYC)."]}